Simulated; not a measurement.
{"material": "amorphous Si₀.₈Hf₀.₂O₁.₂₂N₀.₅₂ on GaN", "family": "amorphous insulators on GaN and silicon carbide", "design": {"channel": "GaN", "host": "Si", "guest": "Hf", "share": 0.2, "nitrogen": 0.3}, "what": "one periodic stack of amorphous Si₀.₈Hf₀.₂O₁.₂₂N₀.₅₂ and GaN(0001), with two interfaces", "formula": "Ga120Hf9H18N146O60Si36", "method": "Quenched from the melt with the learned potential PET-MAD, and partly relaxed in r²SCAN with the channel's inner planes held. The barriers use this stack's line-up, HSE06 edges for the channel, and dielectric-dependent PBE0 edges for the vibrating glass. The channel is two mirrored halves, whose backs are capped with hydrogen and face each other across a gap.", "check_against_measurements": {"summary": "Barriers for holes were compared with 18 photoemission values from three groups, mostly of simple oxides on GaN. A change of insulator within one group's values was 0.63 eV off, against 1.03 eV for predicting no change, but among the metal oxides alone it was hardly better than predicting no change. Barriers for electrons failed the same check (1.6 eV off, no better than no change), and oxynitrides, the interface's own dipole and the other properties are unchecked.", "properties": {"barrier for holes": {"bar": "missed, with an error in a change of 0.63 eV, where 0.5 was allowed and predicting no change gives 1.03", "least_change_taken_as_resolved": "0.65 eV"}}, "failed": {"barrier for electrons": "an error in a change of 1.63 eV, against a bar of 0.50 and 1.60 for predicting no change"}}, "known_limit": "Against 12 measured cases on GaN and SiC, ten of this method's conduction edges were within about 0.8 eV, as often high as low. MgO's was about 3 eV too low, and that of an oxide of Al and Ti 1.5 eV too high. So a change in the barrier for electrons between insulators was no better than predicting none.", "caveats": ["By our own rule, a cell is partly crystallised if its cations' strongest Bragg peak is over half a perfect crystal's. Glassy ones have 0.15 to 0.4 of it, and some lie between.", "The hybrid's gaps of these glasses can miss those of real films by about 2 eV either way. Silica's is 9.9 eV against a measured 8.9 (Afanas'ev and Stesmans, 2000), and MgO's barriers on GaN are 2.3 eV for holes and 0.1 for electrons, against a measured 1.2 and 2.8 (Supardan and colleagues, 2019)."], "against_photoemission": "This very pair wasn't compared. In the check's SiO₂ on GaN, the barrier for holes is within 0.1 eV of the median of 2 series of measurements (whose values span 1.2 eV). Nitrogen moves the valence edge, and this design may miss by another amount.", "quench_ps": 13.8, "partly_crystallised": false, "strongest_bragg_peak_of_the_cations": 0.184, "barriers_ev": {"electrons": 2.808, "holes": 0.414}, "r2scan_gap_at_one_k_point_ev": 1.352, "largest_force_left_ev_angstrom": 0.167, "structure_from_learned_potential": {"lattice_angstrom": [[9.567, 5.524, 0.0], [-9.567, 5.524, 0.0], [0.0, 0.0, 48.378]], "sites_fractional": [["Ga", 0.0026, 0.5038, 0.5797], ["Ga", 0.1664, 0.8371, 0.5814], ["Ga", 0.0044, 0.9992, 0.5748], ["Ga", 0.1669, 0.3369, 0.583], ["Ga", 0.339, 0.6707, 0.5828], ["Ga", 0.3432, 0.1735, 0.5842], ["Ga", 0.5089, 0.5067, 0.5773], ["Ga", 0.6765, 0.8355, 0.5794], ["Ga", 0.5052, 0.0019, 0.5737], ["Ga", 0.6717, 0.3368, 0.578], ["Ga", 0.8367, 0.6614, 0.579], ["Ga", 0.8443, 0.1755, 0.5816], ["N", 0.1743, 0.6739, 0.5684], ["N", 0.3383, 0.0056, 0.568], ["N", 0.1732, 0.1695, 0.5687], ["N", 0.3358, 0.5024, 0.5681], ["N", 0.507, 0.8349, 0.5673], ["N", 0.5027, 0.3356, 0.5663], ["N", 0.6728, 0.6697, 0.5647], ["N", 0.8396, 0.0062, 0.5668], ["N", 0.6735, 0.1667, 0.5667], ["N", 0.8382, 0.5002, 0.564], ["N", 0.9996, 0.8314, 0.5655], ["N", 0.0072, 0.3393, 0.5666], ["Ga", 0.1675, 0.6673, 0.5273], ["Ga", 0.3322, 0.0011, 0.5264], ["Ga", 0.1694, 0.1692, 0.5269], ["Ga", 0.3328, 0.5001, 0.5271], ["Ga", 0.5003, 0.8313, 0.526], ["Ga", 0.5001, 0.3333, 0.5262], ["Ga", 0.6679, 0.6667, 0.5254], ["Ga", 0.8333, 0.0011, 0.526], ["Ga", 0.6695, 0.1682, 0.5256], ["Ga", 0.8343, 0.5004, 0.5252], ["Ga", 0.9993, 0.8316, 0.5254], ["Ga", 0.0013, 0.3345, 0.5266], ["N", 0.0, 0.5, 0.5131], ["N", 0.1667, 0.8333, 0.5131], ["N", 0.0, 0.0, 0.5131], ["N", 0.1667, 0.3333, 0.5131], ["N", 0.3333, 0.6667, 0.5131], ["N", 0.3333, 0.1667, 0.5131], ["N", 0.5, 0.5, 0.5131], ["N", 0.6667, 0.8333, 0.5131], ["N", 0.5, 0.0, 0.5131], ["N", 0.6667, 0.3333, 0.5131], ["N", 0.8333, 0.6667, 0.5131], ["N", 0.8333, 0.1667, 0.5131], ["Ga", 0.0, 0.5, 0.4726], ["Ga", 0.1667, 0.8333, 0.4726], ["Ga", 0.0, 0.0, 0.4726], ["Ga", 0.1667, 0.3333, 0.4726], ["Ga", 0.3333, 0.6667, 0.4726], ["Ga", 0.3333, 0.1667, 0.4726], ["Ga", 0.5, 0.5, 0.4726], ["Ga", 0.6667, 0.8333, 0.4726], ["Ga", 0.5, 0.0, 0.4726], ["Ga", 0.6667, 0.3333, 0.4726], ["Ga", 0.8333, 0.6667, 0.4726], ["Ga", 0.8333, 0.1667, 0.4726], ["N", 0.1667, 0.6667, 0.4594], ["N", 0.3333, 1.0, 0.4594], ["N", 0.1667, 0.1667, 0.4594], ["N", 0.3333, 0.5, 0.4594], ["N", 0.5, 0.8333, 0.4594], ["N", 0.5, 0.3333, 0.4594], ["N", 0.6667, 0.6667, 0.4594], ["N", 0.8333, 1.0, 0.4594], ["N", 0.6667, 0.1667, 0.4594], ["N", 0.8333, 0.5, 0.4594], ["N", 0.0, 0.8333, 0.4594], ["N", 1.0, 0.3333, 0.4594], ["Ga", 0.1667, 0.6667, 0.4189], ["Ga", 0.3333, 1.0, 0.4189], ["Ga", 0.1667, 0.1667, 0.4189], ["Ga", 0.3333, 0.5, 0.4189], ["Ga", 0.5, 0.8333, 0.4189], ["Ga", 0.5, 0.3333, 0.4189], ["Ga", 0.6667, 0.6667, 0.4189], ["Ga", 0.8333, 1.0, 0.4189], ["Ga", 0.6667, 0.1667, 0.4189], ["Ga", 0.8333, 0.5, 0.4189], ["Ga", 0.0, 0.8333, 0.4189], ["Ga", 1.0, 0.3333, 0.4189], ["N", 0.0, 0.5, 0.4057], ["N", 0.1667, 0.8333, 0.4057], ["N", 0.0, 0.0, 0.4057], ["N", 0.1667, 0.3333, 0.4057], ["N", 0.3333, 0.6667, 0.4057], ["N", 0.3333, 0.1667, 0.4057], ["N", 0.5, 0.5, 0.4057], ["N", 0.6667, 0.8333, 0.4057], ["N", 0.5, 0.0, 0.4057], ["N", 0.6667, 0.3333, 0.4057], ["N", 0.8333, 0.6667, 0.4057], ["N", 0.8333, 0.1667, 0.4057], ["Ga", 0.0, 0.5, 0.3652], ["Ga", 0.1667, 0.8333, 0.3652], ["Ga", 0.0, 0.0, 0.3652], ["Ga", 0.1667, 0.3333, 0.3652], ["Ga", 0.3333, 0.6667, 0.3652], ["Ga", 0.3333, 0.1667, 0.3652], ["Ga", 0.5, 0.5, 0.3652], ["Ga", 0.6667, 0.8333, 0.3652], ["Ga", 0.5, 0.0, 0.3652], ["Ga", 0.6667, 0.3333, 0.3652], ["Ga", 0.8333, 0.6667, 0.3652], ["Ga", 0.8333, 0.1667, 0.3652], ["N", 0.1667, 0.6667, 0.352], ["N", 0.3333, 1.0, 0.352], ["N", 0.1667, 0.1667, 0.352], ["N", 0.3333, 0.5, 0.352], ["N", 0.5, 0.8333, 0.352], ["N", 0.5, 0.3333, 0.352], ["N", 0.6667, 0.6667, 0.352], ["N", 0.8333, 1.0, 0.352], ["N", 0.6667, 0.1667, 0.352], ["N", 0.8333, 0.5, 0.352], ["N", 0.0, 0.8333, 0.352], ["N", 1.0, 0.3333, 0.352], ["H", 0.3333, 1.0, 0.3309], ["H", 0.1667, 0.1667, 0.3309], ["H", 0.3333, 0.5, 0.3309], ["H", 0.5, 0.8333, 0.3309], ["H", 0.6667, 0.6667, 0.3309], ["H", 0.6667, 0.1667, 0.3309], ["H", 0.8333, 0.5, 0.3309], ["H", 0.0, 0.8333, 0.3309], ["H", 1.0, 0.3333, 0.3309], ["Ga", 0.9936, 0.5012, 0.9992], ["Ga", 0.164, 0.8281, 0.005], ["Ga", 0.997, 0.9978, 0.0022], ["Ga", 0.1657, 0.3337, 0.0028], ["Ga", 0.3269, 0.6648, 0.0014], ["Ga", 0.3237, 0.1574, 0.9977], ["Ga", 0.4938, 0.5016, 0.9979], ["Ga", 0.6668, 0.8336, 0.9977], ["Ga", 0.4973, 0.9983, 0.0016], ["Ga", 0.6647, 0.3305, 0.9979], ["Ga", 0.8233, 0.6611, 0.001], ["Ga", 0.8312, 0.1608, 0.0001], ["N", 0.1606, 0.6621, 0.0154], ["N", 0.3293, 0.9995, 0.014], ["N", 0.1652, 0.165, 0.0137], ["N", 0.3315, 0.4996, 0.0145], ["N", 0.4989, 0.8304, 0.0125], ["N", 0.4923, 0.3287, 0.0094], ["N", 0.6607, 0.6648, 0.013], ["N", 0.8305, 0.9951, 0.0146], ["N", 0.6665, 0.1671, 0.0137], ["N", 0.8258, 0.4973, 0.0137], ["N", 0.993, 0.8268, 0.0134], ["N", 0.9967, 0.334, 0.0122], ["Ga", 0.1659, 0.6649, 0.0549], ["Ga", 0.3339, 0.0014, 0.0543], ["Ga", 0.1673, 0.1665, 0.0541], ["Ga", 0.3342, 0.5004, 0.0542], ["Ga", 0.5008, 0.8328, 0.0533], ["Ga", 0.4993, 0.333, 0.0521], ["Ga", 0.6654, 0.6667, 0.0534], ["Ga", 0.8321, 0.9991, 0.0541], ["Ga", 0.6674, 0.1677, 0.0536], ["Ga", 0.8323, 0.4993, 0.0537], ["Ga", 0.9981, 0.832, 0.0543], ["Ga", 0.999, 0.3337, 0.0534], ["N", 0.0, 0.5, 0.0669], ["N", 0.1667, 0.8333, 0.0669], ["N", 0.0, 0.0, 0.0669], ["N", 0.1667, 0.3333, 0.0669], ["N", 0.3333, 0.6667, 0.0669], ["N", 0.3333, 0.1667, 0.0669], ["N", 0.5, 0.5, 0.0669], ["N", 0.6667, 0.8333, 0.0669], ["N", 0.5, 0.0, 0.0669], ["N", 0.6667, 0.3333, 0.0669], ["N", 0.8333, 0.6667, 0.0669], ["N", 0.8333, 0.1667, 0.0669], ["Ga", 0.0, 0.5, 0.1074], ["Ga", 0.1667, 0.8333, 0.1074], ["Ga", 0.0, 0.0, 0.1074], ["Ga", 0.1667, 0.3333, 0.1074], ["Ga", 0.3333, 0.6667, 0.1074], ["Ga", 0.3333, 0.1667, 0.1074], ["Ga", 0.5, 0.5, 0.1074], ["Ga", 0.6667, 0.8333, 0.1074], ["Ga", 0.5, 0.0, 0.1074], ["Ga", 0.6667, 0.3333, 0.1074], ["Ga", 0.8333, 0.6667, 0.1074], ["Ga", 0.8333, 0.1667, 0.1074], ["N", 0.1667, 0.6667, 0.1206], ["N", 0.3333, 1.0, 0.1206], ["N", 0.1667, 0.1667, 0.1206], ["N", 0.3333, 0.5, 0.1206], ["N", 0.5, 0.8333, 0.1206], ["N", 0.5, 0.3333, 0.1206], ["N", 0.6667, 0.6667, 0.1206], ["N", 0.8333, 1.0, 0.1206], ["N", 0.6667, 0.1667, 0.1206], ["N", 0.8333, 0.5, 0.1206], ["N", 0.0, 0.8333, 0.1206], ["N", 1.0, 0.3333, 0.1206], ["Ga", 0.1667, 0.6667, 0.1611], ["Ga", 0.3333, 1.0, 0.1611], ["Ga", 0.1667, 0.1667, 0.1611], ["Ga", 0.3333, 0.5, 0.1611], ["Ga", 0.5, 0.8333, 0.1611], ["Ga", 0.5, 0.3333, 0.1611], ["Ga", 0.6667, 0.6667, 0.1611], ["Ga", 0.8333, 1.0, 0.1611], ["Ga", 0.6667, 0.1667, 0.1611], ["Ga", 0.8333, 0.5, 0.1611], ["Ga", 0.0, 0.8333, 0.1611], ["Ga", 1.0, 0.3333, 0.1611], ["N", 0.0, 0.5, 0.1743], ["N", 0.1667, 0.8333, 0.1743], ["N", 0.0, 0.0, 0.1743], ["N", 0.1667, 0.3333, 0.1743], ["N", 0.3333, 0.6667, 0.1743], ["N", 0.3333, 0.1667, 0.1743], ["N", 0.5, 0.5, 0.1743], ["N", 0.6667, 0.8333, 0.1743], ["N", 0.5, 0.0, 0.1743], ["N", 0.6667, 0.3333, 0.1743], ["N", 0.8333, 0.6667, 0.1743], ["N", 0.8333, 0.1667, 0.1743], ["Ga", 0.0, 0.5, 0.2147], ["Ga", 0.1667, 0.8333, 0.2147], ["Ga", 0.0, 0.0, 0.2147], ["Ga", 0.1667, 0.3333, 0.2147], ["Ga", 0.3333, 0.6667, 0.2147], ["Ga", 0.3333, 0.1667, 0.2147], ["Ga", 0.5, 0.5, 0.2147], ["Ga", 0.6667, 0.8333, 0.2147], ["Ga", 0.5, 0.0, 0.2147], ["Ga", 0.6667, 0.3333, 0.2147], ["Ga", 0.8333, 0.6667, 0.2147], ["Ga", 0.8333, 0.1667, 0.2147], ["N", 0.1667, 0.6667, 0.228], ["N", 0.3333, 1.0, 0.228], ["N", 0.1667, 0.1667, 0.228], ["N", 0.3333, 0.5, 0.228], ["N", 0.5, 0.8333, 0.228], ["N", 0.5, 0.3333, 0.228], ["N", 0.6667, 0.6667, 0.228], ["N", 0.8333, 1.0, 0.228], ["N", 0.6667, 0.1667, 0.228], ["N", 0.8333, 0.5, 0.228], ["N", 0.0, 0.8333, 0.228], ["N", 1.0, 0.3333, 0.228], ["H", 0.3333, 1.0, 0.2491], ["H", 0.1667, 0.1667, 0.2491], ["H", 0.3333, 0.5, 0.2491], ["H", 0.5, 0.8333, 0.2491], ["H", 0.6667, 0.6667, 0.2491], ["H", 0.6667, 0.1667, 0.2491], ["H", 0.8333, 0.5, 0.2491], ["H", 0.0, 0.8333, 0.2491], ["H", 1.0, 0.3333, 0.2491], ["O", 0.1404, 0.8934, 0.6148], ["O", 0.8403, 0.2977, 0.8278], ["O", 0.7932, 0.2042, 0.7545], ["Si", 0.4945, 0.9135, 0.7276], ["O", 0.9211, 0.5455, 0.8627], ["Si", 0.8232, 0.5046, 0.9479], ["N", 0.995, 0.2199, 0.7161], ["O", 0.0597, 0.8374, 0.8192], ["Si", 0.8805, 0.8063, 0.6814], ["O", 0.2554, 0.4723, 0.9194], ["Si", 0.9005, 0.1051, 0.6887], ["O", 0.2411, 0.1853, 0.904], ["N", 0.855, 0.3892, 0.7122], ["O", 0.133, 0.7964, 0.8689], ["O", 0.6983, 0.7447, 0.8015], ["O", 0.6006, 0.0853, 0.908], ["O", 0.7188, 0.8184, 0.6151], ["Si", 0.1219, 0.9389, 0.9513], ["N", 0.6158, 0.3028, 0.7533], ["Si", 0.151, 0.8623, 0.6475], ["Si", 0.6338, 0.165, 0.7629], ["Si", 0.1891, 0.8982, 0.8416], ["Si", 0.596, 0.1697, 0.8816], ["Si", 0.1613, 0.3504, 0.7333], ["O", 0.4888, 0.9846, 0.6991], ["O", 0.6453, 0.6717, 0.9121], ["N", 0.4279, 0.5466, 0.875], ["O", 0.0689, 0.4181, 0.7467], ["Hf", 0.736, 0.4652, 0.7309], ["Si", 0.9168, 0.3032, 0.7328], ["O", 0.8819, 0.1875, 0.6181], ["Si", 0.5969, 0.74, 0.826], ["O", 0.6013, 0.3133, 0.8283], ["N", 0.486, 0.0056, 0.7545], ["N", 0.169, 0.3429, 0.6226], ["Si", 0.6013, 0.6177, 0.8798], ["N", 0.003, 0.9913, 0.9623], ["O", 0.2089, 0.3471, 0.9641], ["O", 0.2211, 0.7622, 0.6487], ["O", 0.4094, 0.8079, 0.8702], ["O", 0.1642, 0.8253, 0.965], ["Si", 0.852, 0.3397, 0.6776], ["O", 0.3642, 0.2508, 0.7236], ["N", 0.2707, 0.6277, 0.9641], ["O", 0.0704, 0.8694, 0.9207], ["N", 0.7086, 0.8335, 0.9581], ["O", 0.5119, 0.9265, 0.6493], ["Si", 0.3917, 0.1583, 0.6524], ["Si", 0.1508, 0.6641, 0.9493], ["O", 0.5309, 0.5448, 0.6173], ["O", 0.6978, 0.3356, 0.6145], ["N", 0.7038, 0.3425, 0.959], ["O", 0.238, 0.3227, 0.7593], ["O", 0.6534, 0.9405, 0.7301], ["Si", 0.4713, 0.9118, 0.8436], ["O", 0.3813, 0.7438, 0.7267], ["O", 0.4971, 0.0205, 0.9648], ["O", 0.9763, 0.5134, 0.6165], ["Si", 0.026, 0.732, 0.7923], ["O", 0.8043, 0.439, 0.661], ["O", 0.315, 0.3439, 0.8332], ["Si", 0.3983, 0.637, 0.7048], ["Hf", 0.3365, 0.9685, 0.7835], ["N", 0.333, 0.9054, 0.8247], ["Hf", 0.3923, 0.2225, 0.8292], ["N", 0.9856, 0.5528, 0.9614], ["N", 0.821, 0.1196, 0.9622], ["O", 0.4763, 0.2197, 0.8821], ["O", 0.7666, 0.6192, 0.9596], ["Si", 0.3692, 0.7671, 0.6478], ["O", 0.6209, 0.1341, 0.7964], ["N", 0.5738, 0.6915, 0.7084], ["O", 0.671, 0.5196, 0.8749], ["Si", 0.8235, 0.478, 0.6276], ["Si", 0.1714, 0.8279, 0.9014], ["Hf", 0.0048, 0.4807, 0.8356], ["Si", 0.7902, 0.4833, 0.8834], ["O", 0.9994, 0.1415, 0.6613], ["N", 0.7628, 0.1491, 0.6792], ["O", 0.7149, 0.6979, 0.6609], ["O", 0.3102, 0.983, 0.9028], ["O", 0.9381, 0.0744, 0.9205], ["N", 0.0114, 0.8202, 0.6659], ["Si", 0.3968, 0.365, 0.6991], ["Si", 0.8514, 0.9927, 0.9491], ["O", 0.6101, 0.5354, 0.7623], ["N", 0.1843, 0.6963, 0.9153], ["N", 0.4836, 0.5509, 0.9595], ["N", 0.1918, 0.505, 0.8515], ["N", 0.3046, 0.4526, 0.7109], ["Si", 0.7309, 0.6893, 0.7734], ["Si", 0.3097, 0.1108, 0.8862], ["O", 0.1507, 0.8224, 0.7708], ["O", 0.0286, 0.5956, 0.8035], ["O", 0.7714, 0.8069, 0.7499], ["O", 0.3774, 0.6935, 0.6196], ["Hf", 0.359, 0.3874, 0.6371], ["N", 0.379, 0.226, 0.6218], ["Si", 0.6454, 0.6678, 0.9457], ["O", 0.5672, 0.8691, 0.8247], ["Hf", 0.6631, 0.1475, 0.9456], ["O", 0.3675, 0.6738, 0.6741], ["N", 0.5863, 0.0874, 0.8514], ["O", 0.7943, 0.6668, 0.7033], ["Hf", 0.1325, 0.1887, 0.9344], ["O", 0.4752, 0.5002, 0.6716], ["O", 0.8718, 0.6744, 0.7775], ["Si", 0.6717, 0.2145, 0.8258], ["Si", 0.6274, 0.6003, 0.6889], ["O", 0.9957, 0.3694, 0.6619], ["O", 0.3432, 0.2569, 0.6718], ["O", 0.4462, 0.6005, 0.8204], ["Si", 0.713, 0.84, 0.7218], ["O", 0.6688, 0.739, 0.8556], ["N", 0.3533, 0.159, 0.7893], ["O", 0.5809, 0.4438, 0.7048], ["O", 0.7384, 0.3184, 0.8835], ["Hf", 0.2885, 0.6153, 0.8869], ["Si", 0.6938, 0.672, 0.6268], ["Si", 0.5824, 0.0577, 0.6717], ["O", 0.8375, 0.5351, 0.9151], ["N", 0.2439, 0.0622, 0.8539], ["Hf", 0.4213, 0.3202, 0.7612], ["O", 0.2562, 0.0991, 0.958], ["Si", 0.3404, 0.4926, 0.844], ["Si", 0.315, 0.5118, 0.9505], ["N", 0.8423, 0.9274, 0.6967], ["Si", 0.0112, 0.2639, 0.6396], ["O", 0.279, 0.0051, 0.6604], ["O", 0.5417, 0.1763, 0.662], ["N", 0.8041, 0.6182, 0.6172]]}, "structure_after_r2scan": {"lattice_angstrom": [[9.567, 5.524, 0.0], [-9.567, 5.524, 0.0], [0.0, 0.0, 48.378]], "sites_fractional": [["Ga", 0.0003, 0.5024, 0.58], ["Ga", 0.164, 0.8359, 0.5815], ["Ga", 0.0034, 0.9973, 0.5761], ["Ga", 0.1637, 0.3348, 0.5834], ["Ga", 0.337, 0.6693, 0.5829], ["Ga", 0.3406, 0.1722, 0.5845], ["Ga", 0.5067, 0.5051, 0.5777], ["Ga", 0.6751, 0.8341, 0.5794], ["Ga", 0.5039, 0.0007, 0.5743], ["Ga", 0.6699, 0.335, 0.578], ["Ga", 0.8336, 0.6589, 0.5792], ["Ga", 0.8422, 0.1736, 0.5816], ["N", 0.1723, 0.6727, 0.5685], ["N", 0.3368, 0.0041, 0.5682], ["N", 0.171, 0.168, 0.5687], ["N", 0.334, 0.501, 0.5682], ["N", 0.5056, 0.8336, 0.5674], ["N", 0.5013, 0.3347, 0.5665], ["N", 0.6706, 0.6679, 0.5647], ["N", 0.8387, 0.0046, 0.5669], ["N", 0.6721, 0.1653, 0.5665], ["N", 0.8363, 0.4988, 0.564], ["N", 0.9972, 0.8294, 0.5656], ["N", 0.0051, 0.3382, 0.5666], ["Ga", 0.1673, 0.6673, 0.5275], ["Ga", 0.3321, 0.0011, 0.5267], ["Ga", 0.1687, 0.1687, 0.5273], ["Ga", 0.3324, 0.4997, 0.5274], ["Ga", 0.5003, 0.8314, 0.5262], ["Ga", 0.4999, 0.3333, 0.5265], ["Ga", 0.6675, 0.6664, 0.5255], ["Ga", 0.8336, 0.001, 0.5263], ["Ga", 0.6692, 0.168, 0.5259], ["Ga", 0.8342, 0.5004, 0.5253], ["Ga", 0.9989, 0.8315, 0.5257], ["Ga", 0.0012, 0.3345, 0.5268], ["N", 0.0, 0.5, 0.5131], ["N", 0.1667, 0.8333, 0.5131], ["N", 0.0, 0.0, 0.5131], ["N", 0.1667, 0.3333, 0.5131], ["N", 0.3333, 0.6667, 0.5131], ["N", 0.3333, 0.1667, 0.5131], ["N", 0.5, 0.5, 0.5131], ["N", 0.6667, 0.8333, 0.5131], ["N", 0.5, 0.0, 0.5131], ["N", 0.6667, 0.3333, 0.5131], ["N", 0.8333, 0.6667, 0.5131], ["N", 0.8333, 0.1667, 0.5131], ["Ga", 0.0, 0.5, 0.4726], ["Ga", 0.1667, 0.8333, 0.4726], ["Ga", 0.0, 0.0, 0.4726], ["Ga", 0.1667, 0.3333, 0.4726], ["Ga", 0.3333, 0.6667, 0.4726], ["Ga", 0.3333, 0.1667, 0.4726], ["Ga", 0.5, 0.5, 0.4726], ["Ga", 0.6667, 0.8333, 0.4726], ["Ga", 0.5, 0.0, 0.4726], ["Ga", 0.6667, 0.3333, 0.4726], ["Ga", 0.8333, 0.6667, 0.4726], ["Ga", 0.8333, 0.1667, 0.4726], ["N", 0.1667, 0.6667, 0.4594], ["N", 0.3333, 1.0, 0.4594], ["N", 0.1667, 0.1667, 0.4594], ["N", 0.3333, 0.5, 0.4594], ["N", 0.5, 0.8333, 0.4594], ["N", 0.5, 0.3333, 0.4594], ["N", 0.6667, 0.6667, 0.4594], ["N", 0.8333, 1.0, 0.4594], ["N", 0.6667, 0.1667, 0.4594], ["N", 0.8333, 0.5, 0.4594], ["N", 0.0, 0.8333, 0.4594], ["N", 1.0, 0.3333, 0.4594], ["Ga", 0.1667, 0.6667, 0.4189], ["Ga", 0.3333, 1.0, 0.4189], ["Ga", 0.1667, 0.1667, 0.4189], ["Ga", 0.3333, 0.5, 0.4189], ["Ga", 0.5, 0.8333, 0.4189], ["Ga", 0.5, 0.3333, 0.4189], ["Ga", 0.6667, 0.6667, 0.4189], ["Ga", 0.8333, 1.0, 0.4189], ["Ga", 0.6667, 0.1667, 0.4189], ["Ga", 0.8333, 0.5, 0.4189], ["Ga", 0.0, 0.8333, 0.4189], ["Ga", 1.0, 0.3333, 0.4189], ["N", 0.0, 0.5, 0.4057], ["N", 0.1667, 0.8333, 0.4057], ["N", 0.0, 0.0, 0.4057], ["N", 0.1667, 0.3333, 0.4057], ["N", 0.3333, 0.6667, 0.4057], ["N", 0.3333, 0.1667, 0.4057], ["N", 0.5, 0.5, 0.4057], ["N", 0.6667, 0.8333, 0.4057], ["N", 0.5, 0.0, 0.4057], ["N", 0.6667, 0.3333, 0.4057], ["N", 0.8333, 0.6667, 0.4057], ["N", 0.8333, 0.1667, 0.4057], ["Ga", 0.0, 0.5, 0.3652], ["Ga", 0.1667, 0.8333, 0.3652], ["Ga", 0.0, 0.0, 0.3652], ["Ga", 0.1667, 0.3333, 0.3652], ["Ga", 0.3333, 0.6667, 0.3652], ["Ga", 0.3333, 0.1667, 0.3652], ["Ga", 0.5, 0.5, 0.3652], ["Ga", 0.6667, 0.8333, 0.3652], ["Ga", 0.5, 0.0, 0.3652], ["Ga", 0.6667, 0.3333, 0.3652], ["Ga", 0.8333, 0.6667, 0.3652], ["Ga", 0.8333, 0.1667, 0.3652], ["N", 0.1667, 0.6667, 0.352], ["N", 0.3333, 1.0, 0.352], ["N", 0.1667, 0.1667, 0.352], ["N", 0.3333, 0.5, 0.352], ["N", 0.5, 0.8333, 0.352], ["N", 0.5, 0.3333, 0.352], ["N", 0.6667, 0.6667, 0.352], ["N", 0.8333, 1.0, 0.352], ["N", 0.6667, 0.1667, 0.352], ["N", 0.8333, 0.5, 0.352], ["N", 0.0, 0.8333, 0.352], ["N", 1.0, 0.3333, 0.352], ["H", 0.3333, 1.0, 0.3309], ["H", 0.1667, 0.1667, 0.3309], ["H", 0.3333, 0.5, 0.3309], ["H", 0.5, 0.8333, 0.3309], ["H", 0.6667, 0.6667, 0.3309], ["H", 0.6667, 0.1667, 0.3309], ["H", 0.8333, 0.5, 0.3309], ["H", 0.0, 0.8333, 0.3309], ["H", 1.0, 0.3333, 0.3309], ["Ga", 0.9936, 0.502, 0.999], ["Ga", 0.1653, 0.8304, 0.004], ["Ga", 0.0004, 0.0029, 0.0009], ["Ga", 0.1664, 0.333, 0.0028], ["Ga", 0.3273, 0.6657, 0.0007], ["Ga", 0.3259, 0.1573, 0.9977], ["Ga", 0.4934, 0.5022, 0.9975], ["Ga", 0.6693, 0.8356, 0.9977], ["Ga", 0.4983, 0.9984, 0.0015], ["Ga", 0.6654, 0.3319, 0.9977], ["Ga", 0.824, 0.6626, 0.0007], ["Ga", 0.833, 0.1628, 0.9995], ["N", 0.1613, 0.6637, 0.0149], ["N", 0.3313, 0.9988, 0.0144], ["N", 0.1673, 0.1661, 0.014], ["N", 0.3319, 0.5009, 0.0143], ["N", 0.5, 0.8302, 0.0124], ["N", 0.4938, 0.3307, 0.0097], ["N", 0.6609, 0.6654, 0.0128], ["N", 0.8328, 0.9975, 0.0141], ["N", 0.6679, 0.1683, 0.0135], ["N", 0.8268, 0.4992, 0.0136], ["N", 0.9943, 0.8302, 0.0127], ["N", 0.9979, 0.3354, 0.0122], ["Ga", 0.1659, 0.6654, 0.0545], ["Ga", 0.334, 0.0011, 0.0542], ["Ga", 0.1674, 0.1663, 0.054], ["Ga", 0.3343, 0.5007, 0.054], ["Ga", 0.5007, 0.8328, 0.0531], ["Ga", 0.4991, 0.3331, 0.0519], ["Ga", 0.6653, 0.6667, 0.0532], ["Ga", 0.8327, 0.9994, 0.0538], ["Ga", 0.6675, 0.1678, 0.0534], ["Ga", 0.8323, 0.4996, 0.0536], ["Ga", 0.9982, 0.8326, 0.0538], ["Ga", 0.999, 0.3337, 0.0532], ["N", 0.0, 0.5, 0.0669], ["N", 0.1667, 0.8333, 0.0669], ["N", 0.0, 0.0, 0.0669], ["N", 0.1667, 0.3333, 0.0669], ["N", 0.3333, 0.6667, 0.0669], ["N", 0.3333, 0.1667, 0.0669], ["N", 0.5, 0.5, 0.0669], ["N", 0.6667, 0.8333, 0.0669], ["N", 0.5, 0.0, 0.0669], ["N", 0.6667, 0.3333, 0.0669], ["N", 0.8333, 0.6667, 0.0669], ["N", 0.8333, 0.1667, 0.0669], ["Ga", 0.0, 0.5, 0.1074], ["Ga", 0.1667, 0.8333, 0.1074], ["Ga", 0.0, 0.0, 0.1074], ["Ga", 0.1667, 0.3333, 0.1074], ["Ga", 0.3333, 0.6667, 0.1074], ["Ga", 0.3333, 0.1667, 0.1074], ["Ga", 0.5, 0.5, 0.1074], ["Ga", 0.6667, 0.8333, 0.1074], ["Ga", 0.5, 0.0, 0.1074], ["Ga", 0.6667, 0.3333, 0.1074], ["Ga", 0.8333, 0.6667, 0.1074], ["Ga", 0.8333, 0.1667, 0.1074], ["N", 0.1667, 0.6667, 0.1206], ["N", 0.3333, 1.0, 0.1206], ["N", 0.1667, 0.1667, 0.1206], ["N", 0.3333, 0.5, 0.1206], ["N", 0.5, 0.8333, 0.1206], ["N", 0.5, 0.3333, 0.1206], ["N", 0.6667, 0.6667, 0.1206], ["N", 0.8333, 1.0, 0.1206], ["N", 0.6667, 0.1667, 0.1206], ["N", 0.8333, 0.5, 0.1206], ["N", 0.0, 0.8333, 0.1206], ["N", 1.0, 0.3333, 0.1206], ["Ga", 0.1667, 0.6667, 0.1611], ["Ga", 0.3333, 1.0, 0.1611], ["Ga", 0.1667, 0.1667, 0.1611], ["Ga", 0.3333, 0.5, 0.1611], ["Ga", 0.5, 0.8333, 0.1611], ["Ga", 0.5, 0.3333, 0.1611], ["Ga", 0.6667, 0.6667, 0.1611], ["Ga", 0.8333, 1.0, 0.1611], ["Ga", 0.6667, 0.1667, 0.1611], ["Ga", 0.8333, 0.5, 0.1611], ["Ga", 0.0, 0.8333, 0.1611], ["Ga", 1.0, 0.3333, 0.1611], ["N", 0.0, 0.5, 0.1743], ["N", 0.1667, 0.8333, 0.1743], ["N", 0.0, 0.0, 0.1743], ["N", 0.1667, 0.3333, 0.1743], ["N", 0.3333, 0.6667, 0.1743], ["N", 0.3333, 0.1667, 0.1743], ["N", 0.5, 0.5, 0.1743], ["N", 0.6667, 0.8333, 0.1743], ["N", 0.5, 0.0, 0.1743], ["N", 0.6667, 0.3333, 0.1743], ["N", 0.8333, 0.6667, 0.1743], ["N", 0.8333, 0.1667, 0.1743], ["Ga", 0.0, 0.5, 0.2147], ["Ga", 0.1667, 0.8333, 0.2147], ["Ga", 0.0, 0.0, 0.2147], ["Ga", 0.1667, 0.3333, 0.2147], ["Ga", 0.3333, 0.6667, 0.2147], ["Ga", 0.3333, 0.1667, 0.2147], ["Ga", 0.5, 0.5, 0.2147], ["Ga", 0.6667, 0.8333, 0.2147], ["Ga", 0.5, 0.0, 0.2147], ["Ga", 0.6667, 0.3333, 0.2147], ["Ga", 0.8333, 0.6667, 0.2147], ["Ga", 0.8333, 0.1667, 0.2147], ["N", 0.1667, 0.6667, 0.228], ["N", 0.3333, 1.0, 0.228], ["N", 0.1667, 0.1667, 0.228], ["N", 0.3333, 0.5, 0.228], ["N", 0.5, 0.8333, 0.228], ["N", 0.5, 0.3333, 0.228], ["N", 0.6667, 0.6667, 0.228], ["N", 0.8333, 1.0, 0.228], ["N", 0.6667, 0.1667, 0.228], ["N", 0.8333, 0.5, 0.228], ["N", 0.0, 0.8333, 0.228], ["N", 1.0, 0.3333, 0.228], ["H", 0.3333, 1.0, 0.2491], ["H", 0.1667, 0.1667, 0.2491], ["H", 0.3333, 0.5, 0.2491], ["H", 0.5, 0.8333, 0.2491], ["H", 0.6667, 0.6667, 0.2491], ["H", 0.6667, 0.1667, 0.2491], ["H", 0.8333, 0.5, 0.2491], ["H", 0.0, 0.8333, 0.2491], ["H", 1.0, 0.3333, 0.2491], ["O", 0.1346, 0.893, 0.6145], ["O", 0.8361, 0.3007, 0.8277], ["O", 0.7862, 0.2027, 0.7549], ["Si", 0.4866, 0.9104, 0.7281], ["O", 0.9181, 0.5484, 0.8628], ["Si", 0.8208, 0.5046, 0.9478], ["N", 0.9873, 0.2174, 0.7162], ["O", 0.0561, 0.8431, 0.8199], ["Si", 0.8734, 0.8025, 0.6818], ["O", 0.2304, 0.4497, 0.92], ["Si", 0.8929, 0.1014, 0.6891], ["O", 0.2322, 0.1814, 0.9058], ["N", 0.8472, 0.3855, 0.7122], ["O", 0.1306, 0.7984, 0.8691], ["O", 0.6903, 0.745, 0.8017], ["O", 0.5999, 0.0876, 0.9078], ["O", 0.7155, 0.8144, 0.615], ["Si", 0.1321, 0.9538, 0.9506], ["N", 0.607, 0.3002, 0.7528], ["Si", 0.1429, 0.8597, 0.6475], ["Si", 0.6262, 0.1635, 0.7629], ["Si", 0.1861, 0.9025, 0.8421], ["Si", 0.5917, 0.1735, 0.882], ["Si", 0.1535, 0.3483, 0.7337], ["O", 0.4808, 0.9794, 0.6991], ["O", 0.6479, 0.6782, 0.9123], ["N", 0.4239, 0.5502, 0.8768], ["O", 0.061, 0.416, 0.7467], ["Hf", 0.7287, 0.4619, 0.7309], ["Si", 0.9091, 0.3002, 0.733], ["O", 0.8773, 0.1829, 0.618], ["Si", 0.592, 0.7439, 0.8265], ["O", 0.5991, 0.3195, 0.8284], ["N", 0.4789, 0.0039, 0.7547], ["N", 0.1634, 0.3394, 0.6228], ["Si", 0.5992, 0.6226, 0.8803], ["N", 0.0134, 0.0083, 0.9607], ["O", 0.2077, 0.344, 0.9647], ["O", 0.2147, 0.761, 0.648], ["O", 0.4052, 0.8116, 0.8701], ["O", 0.16, 0.8229, 0.9643], ["Si", 0.8451, 0.3353, 0.6779], ["O", 0.3544, 0.2465, 0.7239], ["N", 0.2695, 0.6275, 0.963], ["O", 0.0728, 0.8754, 0.9208], ["N", 0.7142, 0.8372, 0.9583], ["O", 0.5045, 0.9243, 0.6491], ["Si", 0.3845, 0.1551, 0.6528], ["Si", 0.1477, 0.6668, 0.9493], ["O", 0.525, 0.5417, 0.6174], ["O", 0.6944, 0.3312, 0.6144], ["N", 0.7016, 0.3416, 0.9588], ["O", 0.2317, 0.3227, 0.7595], ["O", 0.6455, 0.9373, 0.7303], ["Si", 0.4677, 0.9169, 0.8435], ["O", 0.3736, 0.7407, 0.7271], ["O", 0.5059, 0.0133, 0.9646], ["O", 0.971, 0.5098, 0.6164], ["Si", 0.0221, 0.7369, 0.7933], ["O", 0.7978, 0.4344, 0.661], ["O", 0.3147, 0.3471, 0.8349], ["Si", 0.3905, 0.6347, 0.7052], ["Hf", 0.3315, 0.9711, 0.7838], ["N", 0.3284, 0.9086, 0.8249], ["Hf", 0.3893, 0.2239, 0.8299], ["N", 0.9829, 0.5504, 0.9611], ["N", 0.8314, 0.1293, 0.961], ["O", 0.4724, 0.224, 0.8836], ["O", 0.7634, 0.6181, 0.9597], ["Si", 0.3625, 0.7649, 0.6481], ["O", 0.6134, 0.1363, 0.7966], ["N", 0.5664, 0.6884, 0.7086], ["O", 0.6681, 0.524, 0.8749], ["Si", 0.8186, 0.4741, 0.6279], ["Si", 0.1696, 0.8307, 0.9016], ["Hf", 0.0003, 0.4822, 0.8359], ["Si", 0.7868, 0.4873, 0.8835], ["O", 0.9922, 0.1373, 0.6615], ["N", 0.7555, 0.145, 0.679], ["O", 0.7064, 0.6924, 0.6611], ["O", 0.3103, 0.9848, 0.903], ["O", 0.9269, 0.0717, 0.918], ["N", 1.0, 0.8131, 0.6649], ["Si", 0.3878, 0.3611, 0.6997], ["Si", 0.8559, 0.997, 0.9484], ["O", 0.6058, 0.5348, 0.7626], ["N", 0.1807, 0.697, 0.9152], ["N", 0.4813, 0.5513, 0.9587], ["N", 0.1883, 0.5076, 0.8527], ["N", 0.2961, 0.45, 0.7108], ["Si", 0.7254, 0.6886, 0.7739], ["Si", 0.3059, 0.1127, 0.8873], ["O", 0.1456, 0.8262, 0.7714], ["O", 0.0277, 0.6014, 0.8045], ["O", 0.7663, 0.8044, 0.7499], ["O", 0.3721, 0.6921, 0.6197], ["Hf", 0.3531, 0.385, 0.6377], ["N", 0.3732, 0.2242, 0.622], ["Si", 0.6455, 0.6704, 0.9457], ["O", 0.5643, 0.8743, 0.8248], ["Hf", 0.6653, 0.1486, 0.9452], ["O", 0.3597, 0.6721, 0.6744], ["N", 0.5801, 0.0927, 0.8514], ["O", 0.7868, 0.6628, 0.7034], ["Hf", 0.1163, 0.2196, 0.929], ["O", 0.467, 0.4977, 0.6718], ["O", 0.8673, 0.6767, 0.7789], ["Si", 0.667, 0.2187, 0.8257], ["Si", 0.6191, 0.5961, 0.6892], ["O", 0.9884, 0.3655, 0.6618], ["O", 0.337, 0.2544, 0.6719], ["O", 0.4405, 0.6043, 0.8218], ["Si", 0.7056, 0.8371, 0.7221], ["O", 0.6638, 0.743, 0.8561], ["N", 0.348, 0.1617, 0.79], ["O", 0.5726, 0.4392, 0.7048], ["O", 0.7345, 0.3222, 0.8837], ["Hf", 0.2864, 0.6225, 0.8869], ["Si", 0.6886, 0.6681, 0.6271], ["Si", 0.5754, 0.054, 0.672], ["O", 0.8358, 0.5386, 0.9151], ["N", 0.2408, 0.0653, 0.855], ["Hf", 0.4141, 0.3192, 0.7615], ["O", 0.2745, 0.0925, 0.961], ["Si", 0.3373, 0.495, 0.8454], ["Si", 0.3089, 0.5062, 0.9505], ["N", 0.8345, 0.9234, 0.6968], ["Si", 0.0047, 0.2595, 0.6399], ["O", 0.2691, 0.0025, 0.6605], ["O", 0.5338, 0.1721, 0.6622], ["N", 0.7967, 0.6123, 0.617]]}, "definitions": "The barrier for holes is the channel's valence edge less the insulator's, and that for electrons is the insulator's conduction edge less the channel's. By our own rule, the glass's valence edge passes over one filled level for every 20 anions, which in oxides usually puts it 0.2 to 0.7 eV under the highest, and with nitrogen can put it further. Its conduction edge passes over up to as many empty levels that are spread over fewer than ten atoms.", "run_times": ["r²SCAN and HSE06 on the channel's crystal (4 atoms): 11 s on 16 vCPUs (Intel Xeon).", "melt, quench and vibrations of the glass with PET-MAD, 6 runs (115 atoms): 1,674 to 1,772 s each on 4 vCPUs (AMD EPYC).", "r²SCAN relaxation of the glass in the DFT code, 6 runs (115 atoms): 163 to 928 s each on 16 vCPUs (AMD EPYC, Intel Xeon).", "levels of the glass in the DFT code, once with HSE06 and twice with dielectric-dependent PBE0, 6 runs (115 atoms): 235 to 730 s each on 16 vCPUs (AMD EPYC, Intel Xeon).", "melt and quench of the insulator on the channel with PET-MAD, 10 runs (299 atoms): 1,340 to 2,861 s each on 16 vCPUs (AMD EPYC).", "r²SCAN relaxation of the stack in the DFT code, 10 runs (389 atoms): 364 to 1,131 s each on 16 vCPUs (AMD EPYC, Intel Xeon)."]}